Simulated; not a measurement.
{"material": "amorphous Si₇₅Na₁₄Ti₁₁ oxide", "family": "silicate glasses and oxynitrides", "design": {"base": "Si", "second": "Ti", "second_percent": 11, "third": "Na", "third_percent": 14, "fourth": null, "fourth_percent": 0, "nitrogen": 0}, "nominal_atomic_percent": {"Na": 5.02, "O": 64.16, "Si": 26.88, "Ti": 3.94}, "method": "One cell of this glass, which learned potentials quenched from the melt and DFT then relaxed. One cell's values scatter about the glass's. Springs kept the hot anions from pairing. So fast a quench leaves more disorder than a real glass has, and the composition may really crystallise or unmix. VASP then calculated the cells in r²SCAN+rVV10 at one k-point, without spin. A cell counts as relaxed if no force is over 0.15 eV/Å. A learned potential proposes how the ions follow a strain or a field, and directions in which it slides are pinned. That can leave one cell's modulus a fifth too high. The moduli are Voigt's averages, an upper bound. Neighbours are counted within 1.32 times the cation's usual distance to its three nearest anions, and their means are over the cations. The mean bond length averages each kind of bond's median. The formation energy is from the elements' crystals and molecules, whose runs had their own cutoff and k-meshes, with no correction. The electrons' responses are plain r²SCAN's. The spectrum is of independent electrons on a finer mesh, with the empty bands raised by HSE06's shift. Tauc's line is fitted where α is 30,000 to 100,000 per cm, and no gap is given where it ends well below the cells' lowest transitions. The index is at 633 nm, from ε∞ in a finite field, with that spectrum's dispersion.", "check_against_measurements": {"summary": "Against measurements on dense films and bulk glasses of oxides and oxynitrides, this method's mean error, and its root-mean-square error in a change, were: density 1% low and 5% (45 cases); Young's modulus 18% low and 21% (29 cases); index 1% high and 3% (34 cases); dielectric constant κ 3% low and 37% (76 cases); Tauc gap 13% low and 23% (31 cases, and 1 with no value). Over amorphous materials of all sorts, they were 1% high and 2% for 50 bond lengths, and 1% high and 13% for 53 coordination numbers. No formation energy or thermal conductivity was compared.", "properties": {"density": {"bar": "met", "least_change_taken_as_resolved": "12%"}, "Young's modulus": {"bar": "missed, with an error in a change of 21% (23% among films), against a bar of 11% and 64% for predicting no change", "least_change_taken_as_resolved": "26%"}, "refractive index": {"bar": "missed, with an error in a change of 4.1% among films, against a bar of 3.5% and 19% for predicting no change", "least_change_taken_as_resolved": "7%"}, "dielectric constant κ": {"bar": "missed, with an error in a change of 37% (45% among films), against a bar of 15% and 90% for predicting no change", "least_change_taken_as_resolved": "57%"}, "Tauc gap": {"bar": "missed, with an error in a change of 23%, against a bar of 9% and 39% for predicting no change", "least_change_taken_as_resolved": "26%"}, "mean bond length": {"bar": "missed, with an error in a change of 2.7% among films, against a bar of 2% and 22% for predicting no change", "least_change_taken_as_resolved": "4%"}, "mean coordination number": {"bar": "missed, with an error in a change of 13% (15% among films), against a bar of 10% and 69% for predicting no change", "least_change_taken_as_resolved": "17%"}}}, "atoms_in_the_cell": {"Na": 4, "O": 64, "Si": 27, "Ti": 4}, "density_g_per_cm3": 2.461, "youngs_modulus_gpa": 58.092, "mean_coordination": 4.171, "mean_bond_length_angstrom": 1.753, "formation_energy_ev_per_atom": -2.955, "static_dielectric_constant": 5.107, "refractive_index": 1.554, "tauc_gap_ev": 5.173, "bulk_modulus_gpa": 27.108, "shear_modulus_gpa": 25.416, "electronic_dielectric_constant": 2.373, "hse06_gap_between_levels_at_gamma_ev": 3.953, "failures": [], "structure_from_the_learned_potential": {"cubic_cell_side_angstrom": 11.212, "positions_angstrom": {"Na": [[2.07, 2.949, 9.231], [2.357, 0.275, 3.832], [5.579, 2.609, 3.004], [5.133, 5.173, 6.584]], "O": [[4.87, 10.004, 2.933], [5.219, 11.038, 0.515], [5.883, 1.238, 6.92], [2.16, 10.911, 7.658], [6.176, 7.413, 1.94], [3.476, 3.86, 1.953], [4.946, 3.546, 5.02], [4.146, 8.644, 0.821], [8.492, 8.22, 1.206], [2.287, 2.75, 4.022], [2.787, 4.763, 6.182], [0.011, 5.823, 10.335], [1.605, 6.844, 1.491], [7.104, 6.08, 7.541], [0.113, 10.959, 3.417], [7.254, 1.831, 1.493], [8.025, 3.682, 9.727], [2.288, 10.796, 10.285], [4.374, 5.989, 0.691], [0.685, 3.71, 2.199], [9.336, 1.882, 11.072], [9.026, 7.877, 7.506], [2.631, 7.138, 7.389], [8.007, 10.556, 0.033], [2.516, 7.373, 9.947], [9.632, 5.47, 8.182], [10.249, 7.834, 4.545], [10.45, 2.696, 4.224], [6.366, 5.358, 9.947], [0.67, 0.69, 5.777], [10.746, 10.791, 7.867], [7.355, 9.33, 3.385], [10.637, 3.4, 9.362], [9.571, 0.932, 2.268], [10.397, 9.885, 1.061], [1.053, 5.018, 8.104], [0.653, 6.535, 6.003], [5.263, 3.589, 0.006], [9.262, 3.522, 2.012], [2.888, 10.965, 1.592], [3.806, 9.257, 8.702], [5.596, 10.077, 5.472], [6.569, 1.805, 10.034], [9.218, 0.46, 5.946], [8.881, 5.867, 5.698], [5.471, 3.331, 8.532], [2.632, 4.659, 10.759], [6.369, 0.651, 4.154], [4.329, 0.635, 8.916], [7.107, 7.995, 9.3], [3.445, 2.453, 7.365], [4.839, 6.87, 8.54], [9.466, 8.814, 10.0], [2.789, 2.033, 11.16], [0.685, 0.76, 0.954], [0.746, 9.264, 6.073], [8.204, 10.258, 8.116], [3.924, 1.019, 5.178], [8.166, 6.807, 3.394], [2.062, 5.36, 3.593], [10.316, 5.307, 3.599], [1.575, 7.96, 3.961], [3.808, 7.181, 2.965], [9.058, 1.534, 8.421]], "Si": [[0.524, 7.936, 5.19], [7.56, 7.972, 2.481], [9.088, 9.383, 0.26], [3.959, 4.4, 0.487], [2.229, 6.841, 3.002], [10.906, 4.965, 8.997], [10.5, 3.816, 3.026], [8.683, 6.317, 7.216], [8.845, 2.097, 1.388], [4.826, 1.906, 8.006], [5.392, 0.534, 5.553], [10.858, 11.188, 1.873], [4.269, 10.139, 1.434], [1.824, 5.807, 6.878], [9.213, 2.61, 9.619], [2.151, 3.887, 2.913], [3.159, 10.728, 8.926], [9.251, 0.174, 7.573], [6.374, 6.577, 8.943], [8.44, 8.772, 8.735], [0.8, 10.681, 6.868], [2.207, 0.651, 0.338], [6.35, 3.627, 9.911], [6.127, 10.23, 3.922], [3.454, 7.693, 8.664], [4.634, 7.288, 1.582], [9.433, 6.452, 4.305]], "Ti": [[3.438, 2.972, 5.535], [6.744, 0.671, 0.107], [10.477, 0.931, 4.661], [1.671, 6.207, 10.994]]}}, "structure_relaxed_by_dft": {"cubic_cell_side_angstrom": 11.17, "positions_angstrom": {"Na": [[2.046, 2.951, 9.181], [2.36, 0.245, 3.825], [5.597, 2.681, 2.979], [5.107, 5.065, 6.648]], "O": [[4.861, 9.968, 2.901], [5.18, 10.951, 0.44], [5.897, 1.255, 6.892], [2.153, 10.889, 7.634], [6.159, 7.408, 1.835], [3.452, 3.817, 1.96], [4.894, 3.507, 5.005], [4.069, 8.59, 0.812], [8.532, 8.162, 1.188], [2.246, 2.689, 4.008], [2.736, 4.715, 6.164], [11.146, 5.809, 10.344], [1.594, 6.797, 1.511], [7.062, 6.046, 7.54], [0.138, 10.912, 3.41], [7.21, 1.798, 1.471], [8.021, 3.666, 9.734], [2.272, 10.801, 10.247], [4.317, 5.924, 0.675], [0.672, 3.698, 2.17], [9.314, 1.826, 11.027], [8.985, 7.85, 7.457], [2.647, 7.105, 7.344], [7.991, 10.509, 0.064], [2.46, 7.354, 9.908], [9.584, 5.438, 8.164], [10.189, 7.824, 4.52], [10.395, 2.72, 4.211], [6.378, 5.348, 9.966], [0.674, 0.725, 5.752], [10.696, 10.771, 7.836], [7.346, 9.32, 3.307], [10.62, 3.378, 9.347], [9.544, 0.925, 2.276], [10.412, 9.869, 1.021], [1.051, 5.024, 8.113], [0.625, 6.521, 5.999], [5.256, 3.551, 0.022], [9.206, 3.508, 1.981], [2.882, 10.947, 1.589], [3.792, 9.225, 8.678], [5.615, 10.035, 5.443], [6.549, 1.789, 9.961], [9.176, 0.458, 5.887], [8.842, 5.831, 5.673], [5.478, 3.351, 8.502], [2.591, 4.622, 10.695], [6.341, 0.677, 4.122], [4.345, 0.626, 8.885], [7.085, 7.984, 9.279], [3.446, 2.45, 7.37], [4.806, 6.827, 8.588], [9.458, 8.81, 9.927], [2.838, 2.068, 11.125], [0.702, 0.825, 0.965], [0.736, 9.249, 6.05], [8.149, 10.238, 8.062], [3.894, 0.981, 5.207], [8.084, 6.779, 3.387], [2.052, 5.313, 3.614], [10.268, 5.322, 3.546], [1.583, 7.924, 3.965], [3.817, 7.116, 2.958], [9.02, 1.554, 8.357]], "Si": [[0.506, 7.918, 5.174], [7.539, 7.939, 2.425], [9.095, 9.345, 0.245], [3.908, 4.317, 0.471], [2.229, 6.793, 3.014], [10.857, 4.955, 8.997], [10.443, 3.822, 2.995], [8.639, 6.283, 7.19], [8.802, 2.069, 1.377], [4.842, 1.909, 7.992], [5.387, 0.532, 5.536], [10.847, 11.16, 1.867], [4.242, 10.087, 1.409], [1.802, 5.787, 6.862], [9.199, 2.585, 9.587], [2.127, 3.847, 2.915], [3.155, 10.7, 8.895], [9.204, 0.189, 7.515], [6.354, 6.558, 8.949], [8.409, 8.754, 8.683], [0.795, 10.665, 6.838], [2.218, 0.694, 0.345], [6.35, 3.622, 9.895], [6.125, 10.204, 3.883], [3.426, 7.662, 8.647], [4.603, 7.232, 1.547], [9.372, 6.44, 4.279]], "Ti": [[3.388, 2.932, 5.531], [6.708, 0.644, 0.082], [10.443, 0.952, 4.623], [1.652, 6.173, 10.973]]}}, "run_times": ["melt and quench on the learned potential PET-MAD-S 1.6 (with VASP's single points, to correct its pressure), 6 runs (99 to 102 atoms): 6,719 to 8,616 s each on 4 vCPUs (AMD EPYC).", "r²SCAN+rVV10 relaxation in VASP, 6 runs (99 to 102 atoms): 888 to 2,332 s each on 16 vCPUs (AMD EPYC, Intel Xeon).", "r²SCAN response to a field in VASP, 4 runs (99 to 102 atoms): 1,654 to 2,892 s each on 16 vCPUs (AMD EPYC).", "r²SCAN response to a field in VASP (again, by damped steps, as the Born charges had missed their sum rule), 3 runs (99 to 102 atoms): 1,359 to 2,793 s each on 16 vCPUs (AMD EPYC, Intel Xeon).", "r²SCAN+rVV10 force constants in VASP, 4 runs (99 to 102 atoms): 1,002 to 2,039 s each on 16 vCPUs (AMD EPYC, Intel Xeon).", "r²SCAN+rVV10 elastic constants in VASP, 6 runs (99 to 102 atoms): 1,692 to 3,049 s each on 16 vCPUs (AMD EPYC, Intel Xeon).", "HSE06 levels in VASP, 4 runs (99 to 102 atoms): 157 to 236 s each on 16 vCPUs (AMD EPYC, Intel Xeon).", "r²SCAN optical spectrum in VASP, 4 runs (99 to 102 atoms): 558 to 905 s each on 16 vCPUs (AMD EPYC, Intel Xeon)."]}